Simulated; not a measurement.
{"formula": "TiPt8", "space_group": "I4/mmm", "property": "dilute substitutional solute", "of": {"solute": "Ge"}, "method": {"name": "r²SCAN supercell, relaxed in a fixed cell and corrected for its strain", "program": "dft", "known_error": "In pure non-magnetic metals, plain r²SCAN missed 22 measured heats of solution by 0.13 eV on average and up to 0.5, 32 changes of volume by 0.6 Å³ and up to 3.8, with transition metals' the worst, and 18 bindings with a vacancy by 0.07 eV and up to 0.2, and all three heats at saturation were 0.3 to 0.7 eV too high; no compound was checked."}, "notes": ["One atom of Ge took the place of one of Ti or Pt in a supercell of 72 atoms that repeats every 11.4 Å, and the atoms were relaxed in the fixed cell. Each of three unlike sites was calculated.", "An element's sites are numbered in the order in which the structure lists them.", "The values leave out spin–orbit coupling."], "values": {"replaces": "Ti", "heat_of_solution_from_its_element_eV": -0.84, "chemical_potential_of_the_replaced_atom_for_that_heat_from_its_element_eV": -4.39, "heat_of_solution_at_saturation_eV": 0.44, "change_of_volume_Å3_per_solute_atom": 0.4}, "structure": {"cell": {"a": 8.354, "c": 3.908}, "sites": [["Ti", "2a", 0, 0, 0], ["Pt", "8h", 0.3382, 0.3382, 0], ["Pt", "8i", 0.329, 0, 0]], "relaxed_in": "r²SCAN", "starting_structure": "a measured one from the Crystallography Open Database"}, "ground_state": {"method": "r²SCAN", "program": "dft", "energy_above_hull_meV_per_atom": 0, "magnetic_order": "none"}, "notes_on_the_results": {"notes": ["Its heat of solution on Ti is −0.84 eV, counted from Ge (space group Fd-3m), so dissolving it gives off heat. That is for the growth of the host that favours the solute most, with a chemical potential, counted from the element at 0 K, of −4.39 eV for Ti, in equilibrium with elemental Pt. The heat would be −0.37 eV on Pt1 and −0.21 eV on Pt2, in the growth that favours each. So those differences needn't be site preferences. The Ge prefers the site of Ti to that of Pt1 by 0.61 eV where the host is grown poorest in Ti, and the site of Pt1 to that of Ti by 0.62 eV where it is poorest in Pt. At saturation the heat on Ti is 0.44 eV, with chemical potentials, counted from the elements at 0 K, of −1.28 eV for Ge and −4.39 eV for Ti, in equilibrium with elemental Pt and solid Pt₂Ge (structure by analogy). That heat depends on how stable solid Pt₂Ge really is, for which only a predicted structure was used. The higher the heat at saturation, the less dissolves.", "With the Ge on Ti, relaxing moves the nearest atoms: 12 Pt by 0.01 Å outwards. The Ge stays on the site, and as nearest neighbours has 12 Pt at 2.75 Å. By the cell's stress and the host's bulk modulus, each atom of Ge would swell the crystal by 0.4 Å³, or 3% of a mean atom's volume. This state has no moments, and no run started with one on the solute.", "On Pt1 the Ge would change the volume by +0.1 Å³, and has 10 Pt at 2.70 to 2.75 Å and 2 Ti at 2.95 Å. On Pt2 it would change the volume by +0.3 Å³, and has 11 Pt at 2.71 to 2.87 Å and 1 Ti at 2.96 Å.", "No site between the atoms was calculated. Each cell was relaxed again after the Ge had been pushed 0.3 Å off its place, so that no symmetry could hold it. That gained no more than 0.02 eV. A lower form may still have been missed. Zero-point motion and the entropy of vibrations are left out."]}, "run_times": {"this_property": ["Choice of a supercell: 3 s on 16 vCPUs (AMD EPYC).", "r²SCAN single point (9 atoms, 1,000 k-points): 62 s on 16 vCPUs (Intel Xeon).", "r²SCAN single point, 8 runs: from 43 s (9 atoms, 1,000 k-points) to 4.3 min (72 atoms, 5×5×5 k-mesh) on 16 vCPUs (Intel Xeon), summing to 16 min.", "r²SCAN relaxation in a fixed cell, 9 runs (72 atoms, 16 k-points): from 26 s (4 steps) to 3.6 min (5 steps) on 16 vCPUs (Intel Xeon), summing to 15 min.", "Together these used 8.7 vCPU-hours.", "Its runs, timed or not, include those on the perfect crystal, but not any shared ones behind its elements' energies and its competing phases."]}}